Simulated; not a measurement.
{"material": "MoIr on ZnO(10-10)", "family": "contacts to zinc oxide and gallium oxide", "design": {"semiconductor": "ZnO", "face": "(10-10)", "contact": "MoIr"}, "name": "MoIr on ZnO(10-10)", "semiconductor": "ZnO", "semiconductor_face": "(10-10)", "contact": "MoIr", "contact_structure": "relaxed from COD 1523679", "contact_space_group": "Pmma", "spin": "none, so any magnetic order is left out", "terminating_element": null, "segregated_element": null, "method": "Periodic cells of alternating semiconductor and contact, each with two interfaces and its own orientation of the contact, which takes the strain. The learned potential PET-MAD chose each cell's endings and arrangement. Our DFT code then relaxed all but the semiconductor's middle in r²SCAN (PAW, 480 eV). A barrier joins r²SCAN's Fermi level to the bulk's HSE06 band edges through the electrostatic potential in that middle, with spin–orbit coupling in the valence edge. It and the interface energy are means of the cell's two interfaces. The interface energy is against the bulk semiconductor and the strained contact, whose strain energy is the learned potential's, at the chemical potentials given, which are in the middle of any range that is left free, and against the pure element for any added atoms. That with no reservoir has each cell at the potentials that favour it least, of those that the two crystals allow. A relaxation has settled once its forces are under 0.12 eV/Å and the next step promises under 0.03 eV, or once they are under 0.35 eV/Å and two steps have gained under 0.03 eV.", "check_against_measurements": {"summary": "This method failed its comparison with measurements on such contacts. Against published electron barriers of 28 contacts on ZnO and β-Ga₂O₃, it was 0.57 eV off (root mean square), and 0.28 eV too low on average. The difference between two contacts was 0.75 eV off, which is worse than the 0.25 eV of predicting none, as it makes barriers vary with the metal far more than measured ones do. Compounds and interface energies are unchecked. That comparison came before the search was made to favour stoichiometric faces, and a rerun of most of its cases was still worse than predicting none. The calculated gaps of ZnO and β-Ga₂O₃ are only 2.50 and 4.19 eV, against a measured 3.35 (as quoted in Allen's thesis, University of Canterbury, 2008) and 4.88 (as quoted by Mock et al., Physical Review B 96, 245205, 2017), so hole barriers are probably too low. So these values are this method's, and aren't known to be a real contact's.", "properties": {}}, "notes": ["every interface is clean and at 0 K; the search lets the outer 3 to 4 Å of each crystal mix, which for a reactive metal can take up most or all of the contact, as that may be only 11 Å thick", "the search is short and can miss the lowest arrangement, and the barriers have no image lowering or band bending", "the k-mesh is shifted to leave out the zone's centre, so states at a band's very edge aren't sampled; a negative barrier means that the Fermi level lies in the band, and its size is rough", "VASP supplied the band edges' small steps from the k-mesh to the true extrema, and the spin–orbit shift", "in choosing the cells, any more or less O than a stoichiometric face has was priced at whichever end of the semiconductor's range of chemical potentials favours it least"], "caution": "Some of these results are doubtful; see the notes after them.", "electron_barrier_eV": 0.01, "hole_barrier_eV": 2.49, "hse06_band_gap_eV": 2.5, "interface_energy_J_per_m2": 2.18, "interface_energy_with_no_reservoir_J_per_m2": 2.2, "values_are": "means over the cells", "cells_without_a_result": 0, "barrier_standard_error_eV": 0.19, "barrier_standard_error_is": "from the 0.27 eV by which such a contact's cells usually scatter", "chemical_potentials_against_the_elements_eV": {"Zn": -1.64, "O": -1.64, "Mo": -0.34, "Ir": -0.34}, "cells": [{"contact_face": "(001)", "contact_strains_percent": [5.7, -1.8], "area_angstrom2": 50.8, "formula": "Ir24Mo24O54Zn54", "electron_barrier_eV": 0.02, "hole_barrier_eV": 2.48, "interface_energy_J_per_m2": 1.97, "k_mesh": [6, 4, 1], "largest_force_eV_per_angstrom": 0.048, "relaxation_settled": true, "thickest_mixed_layer_angstrom": 0.0, "contact_atoms": 48, "contact_atoms_over_3.6_angstrom_from_the_semiconductors": 32, "structure_from_the_learned_potential": {"lattice_angstrom": [[0.0, 5.226, 0.0], [-9.716, 0.0, 0.0], [1.227, 0.655, 39.9]], "species": ["Mo", "Mo", "Mo", "Mo", "Ir", "Ir", "Ir", "Ir", "Ir", "Ir", "Ir", "Ir", "Mo", "Mo", "Mo", "Mo", "Zn", "O", "Zn", "O", "O", "Zn", "O", "Zn", "O", "Zn", "Zn", "O", "O", "Zn", "O", "O", "Zn", "Zn", "Zn", "O", "O", "Zn", "O", "Zn", "O", "O", "O", "Zn", "Zn", "Zn", "Zn", "O", "Zn", "O", "Zn", "O", "Zn", "O", "Zn", "O", "Zn", "O", "Zn", "O", "Zn", "O", "Zn", "O", "Zn", "O", "Zn", "O", "Zn", "O", "Zn", "O", "Zn", "O", "Zn", "O", "Zn", "O", "Zn", "O", "Zn", "O", "Zn", "O", "Zn", "O", "Zn", "O", "Zn", "O", "Zn", "O", "Zn", "O", "Zn", "Zn", "Zn", "O", "O", "O", "Zn", "O", "Zn", "O", "O", "Zn", "Zn", "Zn", "O", "O", "Zn", "O", "Zn", "Zn", "O", "O", "Zn", "O", "Zn", "O", "O", "Zn", "O", "Zn", "Mo", "Mo", "Mo", "Mo", "Ir", "Ir", "Ir", "Ir", "Ir", "Ir", "Ir", "Ir", "Mo", "Mo", "Mo", "Mo", "Mo", "Mo", "Mo", "Mo", "Ir", "Ir", "Ir", "Ir", "Ir", "Ir", "Ir", "Ir", "Mo", "Mo", "Mo", "Mo"], "cartesian_positions_angstrom": [[-7.108, 1.696, -16.767], [-9.584, 0.366, -16.743], [-2.314, 4.283, -16.69], [-4.73, 3.004, -16.682], [-9.546, 2.999, -16.077], [-7.16, 4.361, -15.985], [-4.703, 0.41, -15.902], [-2.257, 1.656, -15.887], [-8.376, 1.098, -14.457], [-6.049, 2.45, -14.354], [-1.004, 4.761, -14.324], [-3.543, 3.578, -14.236], [-0.925, 2.093, -13.699], [-8.256, 3.817, -13.679], [-5.931, 5.076, -13.521], [-3.205, 0.782, -13.472], [-4.926, 2.723, -12.123], [-7.459, 4.97, -12.082], [-2.22, 3.606, -12.032], [-4.702, 0.627, -12.018], [-1.898, 1.478, -11.982], [-8.036, 1.813, -12.008], [-8.077, 2.866, -10.33], [-1.628, 0.31, -10.284], [-4.893, 3.203, -10.252], [-4.828, 5.188, -10.165], [-8.033, 4.858, -10.171], [-1.676, 3.53, -10.177], [-9.621, 0.576, -9.432], [-0.07, 2.595, -9.396], [-6.484, 0.475, -9.294], [-3.246, 0.721, -9.282], [-3.242, 2.691, -9.282], [-6.46, 2.447, -9.273], [-9.713, 5.204, -7.506], [-0.002, 3.217, -7.54], [-6.485, 3.179, -7.471], [-3.226, 5.244, -7.421], [-3.247, 3.269, -7.428], [-6.476, 5.157, -7.387], [-1.583, 0.639, -6.556], [-8.115, 0.598, -6.548], [-4.861, 0.619, -6.522], [-8.126, 2.578, -6.538], [-1.605, 2.621, -6.531], [-4.859, 2.596, -6.505], [-4.858, -0.0, -4.637], [-4.86, 3.25, -4.667], [-1.615, 0.011, -4.662], [-1.617, 3.255, -4.682], [-8.101, -0.004, -4.652], [-8.099, 3.24, -4.694], [-6.478, 2.62, -3.74], [-6.478, 0.64, -3.74], [-3.239, 2.62, -3.74], [-3.239, 0.64, -3.74], [0.0, 2.62, -3.74], [0.0, 0.64, -3.74], [-3.239, 0.008, -1.87], [-3.239, 3.253, -1.87], [0.0, 0.008, -1.87], [0.0, 3.253, -1.87], [-6.478, 0.008, -1.87], [-6.478, 3.253, -1.87], [-4.858, 2.62, -0.935], [-4.858, 0.64, -0.935], [-1.619, 2.62, -0.935], [-1.619, 0.64, -0.935], [-8.097, 2.62, -0.935], [-8.097, 0.64, -0.935], [-1.619, 0.008, 0.935], [-1.619, 3.253, 0.935], [-8.097, 0.008, 0.935], [-8.097, 3.253, 0.935], [-4.858, 0.008, 0.935], [-4.858, 3.253, 0.935], [-3.239, 2.62, 1.87], [-3.239, 0.64, 1.87], [0.0, 2.62, 1.87], [0.0, 0.64, 1.87], [-6.478, 2.62, 1.87], [-6.478, 0.64, 1.87], [0.0, 0.008, 3.74], [0.0, 3.253, 3.74], [-6.478, 0.008, 3.74], [-6.478, 3.253, 3.74], [-3.239, 0.008, 3.74], [-3.239, 3.253, 3.74], [-1.615, 2.626, 4.663], [-1.617, 0.644, 4.681], [-8.101, 2.612, 4.654], [-8.1, 0.629, 4.693], [-4.857, 2.614, 4.639], [-4.86, 0.639, 4.666], [-4.859, 5.215, 6.506], [-1.605, 5.24, 6.531], [-8.124, 5.198, 6.538], [-4.858, 3.238, 6.522], [-8.112, 3.218, 6.547], [-1.581, 3.258, 6.556], [-6.472, 2.554, 7.39], [-3.247, 0.664, 7.426], [-3.224, 2.64, 7.423], [-6.484, 0.575, 7.471], [-0.001, 0.612, 7.536], [-9.71, 2.6, 7.507], [-6.456, 5.073, 9.274], [-3.24, 0.091, 9.283], [-3.246, 3.346, 9.28], [-6.48, 3.1, 9.295], [-0.068, 5.22, 9.393], [-9.617, 3.202, 9.43], [-8.029, 2.259, 10.171], [-4.824, 2.59, 10.169], [-1.672, 0.932, 10.171], [-4.89, 0.604, 10.252], [-1.625, 2.937, 10.281], [-8.076, 0.268, 10.326], [-8.035, 4.441, 12.006], [-1.904, 4.104, 11.976], [-4.7, 3.249, 12.025], [-2.192, 1.012, 12.034], [-7.46, 2.374, 12.083], [-4.911, 0.125, 12.123], [-3.196, 3.409, 13.468], [-5.934, 2.464, 13.521], [-8.255, 1.215, 13.68], [-0.921, 4.709, 13.699], [-3.532, 0.978, 14.238], [-0.996, 2.162, 14.328], [-6.04, 5.079, 14.354], [-8.367, 3.726, 14.457], [-2.25, 4.279, 15.888], [-4.696, 3.033, 15.898], [-7.156, 1.759, 15.986], [-9.541, 0.396, 16.075], [-4.719, 0.405, 16.677], [-2.302, 1.682, 16.691], [-9.574, 2.989, 16.743], [-7.102, 4.322, 16.764], [-1.077, 4.96, 18.384], [-8.345, 1.063, 18.404], [-3.48, 3.657, 18.351], [-5.892, 2.363, 18.369], [-8.353, 3.671, 19.143], [-5.904, 4.982, 19.131], [-1.075, 2.351, 19.13], [-3.482, 1.046, 19.121], [-9.578, 0.394, 20.771], [-7.131, 1.714, 20.76], [-2.276, 4.306, 20.784], [-4.689, 3.014, 20.753], [-9.58, 3.006, 21.516], [-7.119, 4.335, 21.493], [-2.268, 1.691, 21.543], [-4.677, 0.401, 21.525]]}, "structure_relaxed_in_r2scan": {"lattice_angstrom": [[0.0, 5.226, 0.0], [-9.716, 0.0, 0.0], [1.225, 0.675, 39.852]], "species": ["Mo", "Mo", "Mo", "Mo", "Ir", "Ir", "Ir", "Ir", "Ir", "Ir", "Ir", "Ir", "Mo", "Mo", "Mo", "Mo", "Zn", "O", "Zn", "O", "O", "Zn", "O", "Zn", "O", "Zn", "Zn", "O", "O", "Zn", "O", "O", "Zn", "Zn", "Zn", "O", "O", "Zn", "O", "Zn", "O", "O", "O", "Zn", "Zn", "Zn", "Zn", "O", "Zn", "O", "Zn", "O", "Zn", "O", "Zn", "O", "Zn", "O", "Zn", "O", "Zn", "O", "Zn", "O", "Zn", "O", "Zn", "O", "Zn", "O", "Zn", "O", "Zn", "O", "Zn", "O", "Zn", "O", "Zn", "O", "Zn", "O", "Zn", "O", "Zn", "O", "Zn", "O", "Zn", "O", "Zn", "O", "Zn", "O", "Zn", "Zn", "Zn", "O", "O", "O", "Zn", "O", "Zn", "O", "O", "Zn", "Zn", "Zn", "O", "O", "Zn", "O", "Zn", "Zn", "O", "O", "Zn", "O", "Zn", "O", "O", "Zn", "O", "Zn", "Mo", "Mo", "Mo", "Mo", "Ir", "Ir", "Ir", "Ir", "Ir", "Ir", "Ir", "Ir", "Mo", "Mo", "Mo", "Mo", "Mo", "Mo", "Mo", "Mo", "Ir", "Ir", "Ir", "Ir", "Ir", "Ir", "Ir", "Ir", "Mo", "Mo", "Mo", "Mo"], "cartesian_positions_angstrom": [[-7.137, 1.695, -16.759], [-9.574, 0.35, -16.727], [-2.323, 4.273, -16.693], [-4.724, 2.996, -16.669], [-9.563, 2.974, -16.079], [-7.185, 4.351, -16.013], [-4.722, 0.395, -15.918], [-2.273, 1.647, -15.916], [-8.384, 1.103, -14.464], [-6.063, 2.494, -14.365], [-0.996, 4.746, -14.356], [-3.524, 3.567, -14.264], [-0.937, 2.081, -13.68], [-8.293, 3.821, -13.671], [-5.977, 5.059, -13.538], [-3.197, 0.8, -13.488], [-4.901, 2.714, -12.149], [-7.459, 5.036, -12.069], [-2.177, 3.63, -12.057], [-4.714, 0.634, -12.046], [-1.914, 1.432, -11.973], [-8.051, 1.843, -12.004], [-8.064, 2.911, -10.285], [-1.622, 0.33, -10.292], [-4.888, 3.217, -10.27], [-4.824, 5.201, -10.21], [-8.018, 4.888, -10.185], [-1.686, 3.553, -10.173], [-9.619, 0.605, -9.427], [-0.07, 2.626, -9.421], [-6.464, 0.498, -9.289], [-3.253, 0.735, -9.281], [-3.249, 2.704, -9.299], [-6.446, 2.47, -9.277], [-9.711, 5.219, -7.525], [-0.004, 3.231, -7.532], [-6.476, 3.193, -7.454], [-3.225, 5.251, -7.442], [-3.249, 3.277, -7.426], [-6.468, 5.171, -7.404], [-1.583, 0.645, -6.554], [-8.111, 0.607, -6.545], [-4.854, 0.626, -6.514], [-8.125, 2.587, -6.552], [-1.605, 2.629, -6.543], [-4.854, 2.601, -6.508], [-4.857, -0.0, -4.648], [-4.859, 3.251, -4.655], [-1.615, 0.012, -4.677], [-1.617, 3.255, -4.676], [-8.101, -0.002, -4.667], [-8.1, 3.241, -4.687], [-6.478, 2.62, -3.74], [-6.478, 0.64, -3.74], [-3.239, 2.62, -3.74], [-3.239, 0.64, -3.74], [0.0, 2.62, -3.74], [0.0, 0.64, -3.74], [-3.239, 0.008, -1.87], [-3.239, 3.253, -1.87], [0.0, 0.008, -1.87], [0.0, 3.253, -1.87], [-6.478, 0.008, -1.87], [-6.478, 3.253, -1.87], [-4.858, 2.62, -0.935], [-4.858, 0.64, -0.935], [-1.619, 2.62, -0.935], [-1.619, 0.64, -0.935], [-8.097, 2.62, -0.935], [-8.097, 0.64, -0.935], [-1.619, 0.008, 0.935], [-1.619, 3.253, 0.935], [-8.097, 0.008, 0.935], [-8.097, 3.253, 0.935], [-4.858, 0.008, 0.935], [-4.858, 3.253, 0.935], [-3.239, 2.62, 1.87], [-3.239, 0.64, 1.87], [0.0, 2.62, 1.87], [0.0, 0.64, 1.87], [-6.478, 2.62, 1.87], [-6.478, 0.64, 1.87], [0.0, 0.008, 3.74], [0.0, 3.253, 3.74], [-6.478, 0.008, 3.74], [-6.478, 3.253, 3.74], [-3.239, 0.008, 3.74], [-3.239, 3.253, 3.74], [-1.615, 2.626, 4.678], [-1.617, 0.644, 4.676], [-8.101, 2.612, 4.668], [-8.1, 0.63, 4.687], [-4.857, 2.614, 4.649], [-4.859, 0.64, 4.655], [-4.853, 5.219, 6.509], [-1.604, 5.248, 6.544], [-8.124, 5.206, 6.553], [-4.853, 3.245, 6.514], [-8.109, 3.226, 6.546], [-1.581, 3.264, 6.554], [-6.467, 2.565, 7.406], [-3.247, 0.672, 7.426], [-3.223, 2.646, 7.442], [-6.475, 0.588, 7.454], [-0.003, 0.627, 7.533], [-9.709, 2.615, 7.528], [-6.444, 5.093, 9.279], [-3.245, 0.103, 9.301], [-3.249, 3.359, 9.28], [-6.462, 3.122, 9.29], [-0.068, 5.253, 9.422], [-9.616, 3.231, 9.43], [-8.015, 2.29, 10.192], [-4.82, 2.599, 10.208], [-1.685, 0.956, 10.174], [-4.886, 0.615, 10.271], [-1.619, 2.958, 10.295], [-8.061, 0.313, 10.285], [-8.062, 4.475, 12.004], [-1.916, 4.066, 11.973], [-4.705, 3.254, 12.044], [-2.167, 1.034, 12.06], [-7.461, 2.439, 12.078], [-4.9, 0.115, 12.15], [-3.195, 3.436, 13.491], [-5.97, 2.468, 13.541], [-8.285, 1.222, 13.678], [-0.929, 4.711, 13.681], [-3.513, 0.971, 14.268], [-0.991, 2.156, 14.36], [-6.05, 5.123, 14.368], [-8.375, 3.734, 14.471], [-2.261, 4.271, 15.922], [-4.712, 3.026, 15.922], [-7.178, 1.754, 16.018], [-9.558, 0.38, 16.084], [-4.717, 0.404, 16.672], [-2.303, 1.677, 16.698], [-9.572, 2.978, 16.732], [-7.119, 4.319, 16.762], [-1.087, 4.955, 18.386], [-8.331, 1.036, 18.399], [-3.47, 3.629, 18.344], [-5.904, 2.353, 18.364], [-8.354, 3.656, 19.1], [-5.905, 4.972, 19.09], [-1.075, 2.342, 19.098], [-3.485, 1.024, 19.088], [-9.579, 0.384, 20.769], [-7.131, 1.7, 20.751], [-2.282, 4.29, 20.777], [-4.689, 3.003, 20.749], [-9.577, 2.988, 21.478], [-7.107, 4.303, 21.455], [-2.259, 1.664, 21.508], [-4.688, 0.389, 21.492]]}}, {"contact_face": "(110)", "contact_strains_percent": [0.8, 0.1], "area_angstrom2": 50.8, "formula": "Ir22Mo23O47Zn47", "electron_barrier_eV": -0.01, "hole_barrier_eV": 2.5, "interface_energy_J_per_m2": 2.39, "rough_electron_barriers_at_the_semiconductors_upper_and_lower_faces_from_the_field_in_its_middle_eV": [0.13, -0.14], "k_mesh": [6, 4, 1], "largest_force_eV_per_angstrom": 0.079, "relaxation_settled": true, "thickest_mixed_layer_angstrom": 0.1, "contact_atoms": 45, "contact_atoms_over_3.6_angstrom_from_the_semiconductors": 29, "structure_from_the_learned_potential": {"lattice_angstrom": [[0.0, 5.226, 0.0], [-9.716, 0.0, 0.0], [-1.393, -1.794, 35.477]], "species": ["Mo", "Ir", "Ir", "Mo", "Ir", "Ir", "Mo", "Mo", "Ir", "Mo", "Mo", "Ir", "O", "O", "Zn", "Zn", "O", "O", "Zn", "Zn", "Zn", "O", "O", "Zn", "O", "Zn", "Zn", "O", "O", "O", "Zn", "Zn", "O", "Zn", "Zn", "O", "Zn", "O", "Zn", "O", "Zn", "O", "Zn", "O", "Zn", "O", "Zn", "O", "Zn", "O", "Zn", "O", "Zn", "O", "Zn", "O", "Zn", "O", "Zn", "O", "Zn", "O", "Zn", "O", "Zn", "O", "Zn", "O", "Zn", "O", "Zn", "O", "Zn", "O", "Zn", "O", "Zn", "O", "Zn", "O", "Zn", "O", "Zn", "Zn", "Zn", "O", "O", "O", "O", "O", "Zn", "Zn", "Zn", "O", "Zn", "Zn", "O", "O", "O", "Zn", "O", "Zn", "O", "O", "Zn", "Mo", "Zn", "Mo", "Mo", "Ir", "Ir", "Ir", "Ir", "Mo", "Mo", "Mo", "Ir", "Ir", "Mo", "Mo", "Mo", "Ir", "Ir", "Mo", "Mo", "Ir", "Ir", "Mo", "Mo", "Ir", "Ir", "Mo", "Mo", "Ir", "Ir", "Mo", "Mo", "Ir", "Ir"], "cartesian_positions_angstrom": [[-2.554, 1.855, -13.79], [-3.334, 4.495, -13.721], [-8.164, 4.541, -13.698], [-7.435, 1.946, -13.697], [-5.039, 1.067, -12.566], [-0.193, 1.074, -12.482], [-0.997, 3.633, -12.528], [-5.808, 3.609, -12.424], [-3.385, 2.882, -11.522], [-7.396, 0.658, -11.437], [-2.556, 0.351, -11.434], [-8.271, 3.174, -11.4], [-1.778, 3.867, -10.562], [-5.139, 3.425, -10.449], [-9.667, 5.032, -10.246], [-5.025, 0.186, -10.188], [-6.712, 0.729, -9.401], [-3.334, 0.447, -9.388], [-6.72, 2.787, -9.399], [-9.302, 2.678, -9.214], [-2.483, 2.197, -9.149], [-0.666, 1.085, -8.988], [-3.133, 3.114, -7.561], [-6.553, 5.258, -7.511], [-6.453, 3.267, -7.525], [-3.248, 5.082, -7.493], [-0.105, 0.082, -7.347], [-9.696, 3.341, -7.397], [-4.883, 0.58, -6.621], [-8.132, 0.682, -6.547], [-4.812, 2.568, -6.619], [-8.048, 2.664, -6.506], [-1.752, 0.611, -6.449], [-1.568, 2.58, -6.467], [-4.858, -0.001, -4.696], [-4.851, 3.227, -4.747], [-1.629, -0.012, -4.602], [-1.615, 3.245, -4.649], [-8.095, 0.026, -4.657], [-8.09, 3.272, -4.662], [-6.478, 2.62, -3.74], [-6.478, 0.64, -3.74], [-3.239, 2.62, -3.74], [-3.239, 0.64, -3.74], [0.0, 2.62, -3.74], [0.0, 0.64, -3.74], [-3.239, 0.008, -1.87], [-3.239, 3.253, -1.87], [0.0, 0.008, -1.87], [0.0, 3.253, -1.87], [-6.478, 0.008, -1.87], [-6.478, 3.253, -1.87], [-4.858, 2.62, -0.935], [-4.858, 0.64, -0.935], [-1.619, 2.62, -0.935], [-1.619, 0.64, -0.935], [-8.097, 2.62, -0.935], [-8.097, 0.64, -0.935], [-1.619, 0.008, 0.935], [-1.619, 3.253, 0.935], [-8.097, 0.008, 0.935], [-8.097, 3.253, 0.935], [-4.858, 0.008, 0.935], [-4.858, 3.253, 0.935], [-3.239, 2.62, 1.87], [-3.239, 0.64, 1.87], [0.0, 2.62, 1.87], [0.0, 0.64, 1.87], [-6.478, 2.62, 1.87], [-6.478, 0.64, 1.87], [0.0, 0.008, 3.74], [0.0, 3.253, 3.74], [-6.478, 0.008, 3.74], [-6.478, 3.253, 3.74], [-3.239, 0.008, 3.74], [-3.239, 3.253, 3.74], [-1.617, 2.625, 4.66], [-1.617, 0.648, 4.654], [-8.097, 2.608, 4.653], [-8.091, 0.626, 4.691], [-4.859, 2.635, 4.679], [-4.869, 0.651, 4.669], [-1.588, 5.224, 6.492], [-4.94, 5.236, 6.505], [-8.064, 5.193, 6.541], [-8.079, 3.219, 6.524], [-1.59, 3.25, 6.544], [-4.877, 3.257, 6.583], [-3.259, 0.709, 7.311], [-9.698, 0.576, 7.458], [-3.206, 2.687, 7.458], [-6.509, 2.596, 7.496], [-9.696, 2.553, 7.479], [-6.485, 0.605, 7.601], [-3.397, 0.117, 9.08], [-9.682, 4.998, 9.224], [-9.58, 3.098, 9.304], [-3.284, 3.33, 9.373], [-6.55, 3.228, 9.392], [-6.492, 5.201, 9.477], [-1.706, 0.136, 10.078], [-4.94, 2.643, 10.249], [-4.815, 0.668, 10.309], [-8.177, 0.53, 10.406], [-8.124, 2.682, 10.483], [-2.548, 3.849, 11.282], [-1.383, 1.454, 11.392], [-4.121, 0.692, 12.342], [-8.581, 0.497, 12.342], [-9.661, 3.283, 12.464], [-4.767, 3.385, 12.619], [-1.616, 5.177, 13.509], [-6.454, 5.246, 13.482], [-7.18, 2.659, 13.541], [-2.373, 2.58, 13.57], [-8.858, 4.402, 14.754], [-9.585, 1.784, 14.685], [-4.738, 1.817, 14.759], [-3.927, 4.493, 14.814], [-2.303, 1.107, 15.932], [-7.19, 1.108, 15.879], [-1.556, 3.719, 15.905], [-6.423, 3.716, 15.88], [-8.833, 2.975, 17.051], [-3.965, 2.983, 17.087], [-9.585, 0.378, 17.067], [-4.741, 0.369, 17.092], [-2.313, 4.873, 18.254], [-7.18, 4.88, 18.249], [-1.553, 2.264, 18.259], [-6.423, 2.267, 18.233], [-8.831, 1.551, 19.403], [-3.962, 1.534, 19.403], [-9.576, 4.158, 19.406], [-4.735, 4.14, 19.414], [-2.296, 3.415, 20.633], [-7.193, 3.415, 20.559], [-1.543, 0.803, 20.591], [-6.424, 0.823, 20.594]]}, "structure_relaxed_in_r2scan": {"lattice_angstrom": [[0.0, 5.226, 0.0], [-9.716, 0.0, 0.0], [-1.35, -1.812, 35.452]], "species": ["Mo", "Ir", "Ir", "Mo", "Ir", "Ir", "Mo", "Mo", "Ir", "Mo", "Mo", "Ir", "O", "O", "Zn", "Zn", "O", "O", "Zn", "Zn", "Zn", "O", "O", "Zn", "O", "Zn", "Zn", "O", "O", "O", "Zn", "Zn", "O", "Zn", "Zn", "O", "Zn", "O", "Zn", "O", "Zn", "O", "Zn", "O", "Zn", "O", "Zn", "O", "Zn", "O", "Zn", "O", "Zn", "O", "Zn", "O", "Zn", "O", "Zn", "O", "Zn", "O", "Zn", "O", "Zn", "O", "Zn", "O", "Zn", "O", "Zn", "O", "Zn", "O", "Zn", "O", "Zn", "O", "Zn", "O", "Zn", "O", "Zn", "Zn", "Zn", "O", "O", "O", "O", "O", "Zn", "Zn", "Zn", "O", "Zn", "Zn", "O", "O", "O", "Zn", "O", "Zn", "O", "O", "Zn", "Mo", "Zn", "Mo", "Mo", "Ir", "Ir", "Ir", "Ir", "Mo", "Mo", "Mo", "Ir", "Ir", "Mo", "Mo", "Mo", "Ir", "Ir", "Mo", "Mo", "Ir", "Ir", "Mo", "Mo", "Ir", "Ir", "Mo", "Mo", "Ir", "Ir", "Mo", "Mo", "Ir", "Ir"], "cartesian_positions_angstrom": [[-2.606, 1.883, -13.804], [-3.353, 4.52, -13.724], [-8.192, 4.566, -13.679], [-7.46, 1.96, -13.712], [-5.073, 1.083, -12.611], [-0.232, 1.099, -12.522], [-1.001, 3.63, -12.551], [-5.813, 3.643, -12.414], [-3.379, 2.893, -11.544], [-7.399, 0.648, -11.42], [-2.559, 0.375, -11.458], [-8.274, 3.139, -11.407], [-1.77, 3.926, -10.543], [-5.14, 3.468, -10.441], [-9.698, 5.059, -10.278], [-5.008, 0.235, -10.212], [-6.716, 0.711, -9.408], [-3.33, 0.488, -9.386], [-6.707, 2.791, -9.426], [-9.297, 2.72, -9.19], [-2.459, 2.232, -9.172], [-0.63, 1.114, -8.966], [-3.126, 3.128, -7.558], [-6.548, 5.255, -7.532], [-6.45, 3.267, -7.534], [-3.234, 5.096, -7.521], [-0.099, 0.104, -7.355], [-9.686, 3.369, -7.358], [-4.88, 0.583, -6.624], [-8.116, 0.691, -6.538], [-4.806, 2.57, -6.638], [-8.036, 2.671, -6.508], [-1.754, 0.621, -6.439], [-1.564, 2.588, -6.468], [-4.856, 0.001, -4.716], [-4.851, 3.228, -4.744], [-1.629, -0.014, -4.61], [-1.615, 3.246, -4.636], [-8.094, 0.025, -4.669], [-8.088, 3.273, -4.651], [-6.478, 2.62, -3.74], [-6.478, 0.64, -3.74], [-3.239, 2.62, -3.74], [-3.239, 0.64, -3.74], [0.0, 2.62, -3.74], [0.0, 0.64, -3.74], [-3.239, 0.008, -1.87], [-3.239, 3.253, -1.87], [0.0, 0.008, -1.87], [0.0, 3.253, -1.87], [-6.478, 0.008, -1.87], [-6.478, 3.253, -1.87], [-4.858, 2.62, -0.935], [-4.858, 0.64, -0.935], [-1.619, 2.62, -0.935], [-1.619, 0.64, -0.935], [-8.097, 2.62, -0.935], [-8.097, 0.64, -0.935], [-1.619, 0.008, 0.935], [-1.619, 3.253, 0.935], [-8.097, 0.008, 0.935], [-8.097, 3.253, 0.935], [-4.858, 0.008, 0.935], [-4.858, 3.253, 0.935], [-3.239, 2.62, 1.87], [-3.239, 0.64, 1.87], [0.0, 2.62, 1.87], [0.0, 0.64, 1.87], [-6.478, 2.62, 1.87], [-6.478, 0.64, 1.87], [0.0, 0.008, 3.74], [0.0, 3.253, 3.74], [-6.478, 0.008, 3.74], [-6.478, 3.253, 3.74], [-3.239, 0.008, 3.74], [-3.239, 3.253, 3.74], [-1.618, 2.623, 4.668], [-1.618, 0.648, 4.644], [-8.096, 2.607, 4.66], [-8.091, 0.626, 4.684], [-4.861, 2.636, 4.698], [-4.869, 0.651, 4.666], [-1.593, 5.229, 6.496], [-4.947, 5.241, 6.516], [-8.066, 5.2, 6.552], [-8.074, 3.229, 6.511], [-1.604, 3.256, 6.535], [-4.882, 3.261, 6.588], [-3.264, 0.716, 7.306], [-9.704, 0.594, 7.44], [-3.208, 2.692, 7.485], [-6.523, 2.607, 7.528], [-9.698, 2.567, 7.476], [-6.489, 0.615, 7.599], [-3.392, 0.126, 9.085], [-9.694, 5.038, 9.237], [-9.567, 3.143, 9.27], [-3.278, 3.33, 9.386], [-6.562, 3.233, 9.406], [-6.5, 5.201, 9.504], [-1.717, 0.171, 10.092], [-4.949, 2.636, 10.259], [-4.813, 0.67, 10.303], [-8.181, 0.559, 10.401], [-8.166, 2.69, 10.501], [-2.581, 3.871, 11.295], [-1.347, 1.502, 11.397], [-4.094, 0.711, 12.371], [-8.576, 0.505, 12.354], [-9.649, 3.347, 12.498], [-4.763, 3.404, 12.615], [-1.613, 5.188, 13.523], [-6.46, 5.228, 13.544], [-7.191, 2.616, 13.561], [-2.349, 2.58, 13.598], [-8.852, 4.444, 14.796], [-9.571, 1.787, 14.682], [-4.729, 1.811, 14.742], [-3.92, 4.502, 14.771], [-2.31, 1.103, 15.936], [-7.19, 1.092, 15.876], [-1.555, 3.729, 15.904], [-6.427, 3.694, 15.878], [-8.829, 3.008, 17.05], [-3.97, 2.994, 17.074], [-9.584, 0.388, 17.076], [-4.742, 0.371, 17.071], [-2.317, 4.886, 18.234], [-7.179, 4.851, 18.236], [-1.564, 2.27, 18.24], [-6.431, 2.257, 18.229], [-8.84, 1.548, 19.4], [-3.961, 1.516, 19.372], [-9.57, 4.15, 19.403], [-4.739, 4.129, 19.382], [-2.309, 3.401, 20.628], [-7.198, 3.395, 20.56], [-1.532, 0.81, 20.571], [-6.422, 0.827, 20.576]]}}], "notes_on_the_results": {"notes": ["at electron barriers under 0.37 eV the Fermi level is inside r²SCAN's own conduction band, whose electrons may hold the barrier up", "the search could add or remove atoms at the chemical potentials given, as if from a reservoir, and the interface energy includes what that gained; had the two crystals been their only source, with pure elements left over, the same cells would give 2.20 J/m², or less if those elements reacted in turn"]}, "run_times": ["structure search with the learned potential PET-MAD, 7 runs (99 to 198 atoms): 574 to 813 s each on 16 vCPUs (AMD EPYC, Intel Xeon).", "r²SCAN relaxation in our DFT code, 2 runs (139 to 156 atoms): 304 to 440 s each on 16 vCPUs (AMD EPYC, Intel Xeon).", "r²SCAN single point in our DFT code (156 atoms): 1,274 s on 16 vCPUs (AMD EPYC).", "r²SCAN single point in our DFT code (139 atoms): 441 s on 16 vCPUs (AMD EPYC)."]}